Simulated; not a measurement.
{"formula": "Rb3K3SrI8", "space_group": "R-3m", "property": "phonon spectrum", "method": {"name": "harmonic phonons by finite displacements in r²SCAN+rVV10", "program": "The DFT code for the forces and phonopy 4.13 for the interpolation, with our own scripts for the force constants and sums", "known_error": "In our tests of r²SCAN on insulators without moments, the highest optical frequency at Γ, without any longitudinal shift, was typically 1.3% from the measured one (91 crystals) and the entropy at 298 K 1.2% (62), with nine in ten within about 6 and 4%, but one soft polar mode was 30% too low."}, "notes": ["The force constants are from frozen waves at 2 distinct wavevectors, on a superlattice that is at least 14 Å across.", "The LO–TO splitting is from Born charges and ε∞ found by perturbation theory with r²SCAN.", "The optical frequencies at Γ are without the shift of the longitudinal modes.", "The sums over the modes are given whether or not the crystal survives to each temperature, and leave out anharmonicity and thermal expansion.", "An instability between the calculated wavevectors could be missed, as could a weak one to a uniform strain.", "The Debye temperature is that of a Debye spectrum with the same mean frequency, and can lie far from the usual one, which rests on the sound waves.", "The dispersion's lines are in the reciprocal axes of the conventional cell, and run from Γ up to the wave that doubles the primitive cell. A point with * is interpolated, which is least sure for the lowest branches, and can make a real mode imaginary. At ζ = 0 the longitudinal modes have their shift for that direction.", "Wavevectors q are in the reciprocal axes of the conventional cell.", "The values leave out spin–orbit coupling.", "The remaining notes are on the crystal's structure and ground state.", "The gap of a halide in r²SCAN+rVV10 is typically 25 to 35% too narrow, by our tests.", "With spin–orbit coupling a gap in r²SCAN+rVV10 is usually too narrow, so it needn't be nearer the real one than the gap without."], "structure": {"cell": {"a": 9.978, "c": 25.168}, "sites": [["Rb", "9d", 0.5, 0, 0.5], ["K", "9e", 0.5, 0, 0], ["Sr", "3a", 0, 0, 0], ["I", "6c", 0, 0, 0.2542], ["I", "18h", 0.1568, 0.8432, 0.0746]], "relaxed_in": "r²SCAN+rVV10", "starting_structure": "a calculated one from the Alexandria database"}, "values": {"has_imaginary_modes": false, "highest_frequency_cm-1": 143, "optical_frequencies_at_gamma_cm-1": [24, 26, 26, 29, 29, 30, 46, 46, 48, 56, 57, 57, 58, 58, 60, 65, 65, 70, 70, 70, 70, 74, 74, 77, 77, 78, 84, 84, 88, 91, 102, 102, 106, 109, 109, 112, 112, 112, 125, 129, 132, 132], "highest_longitudinal_frequency_at_gamma_cm-1": 143, "frequencies_at_zone_boundary_cm-1": {"q = (0, 1/2, 1)": [15, 15, 20, 21, 31, 31, 31, 33, 39, 40, 41, 41, 57, 58, 59, 61, 62, 64, 65, 66, 66, 67, 68, 69, 76, 76, 78, 81, 83, 83, 86, 89, 93, 101, 103, 108, 109, 112, 113, 114, 119, 123, 126, 128, 128]}, "dispersion_cm-1": {"(ζ, 0, 0)": {"ζ = 0": [0, 0, 0, 24, 26, 26, 29, 29, 30, 46, 46, 48, 56, 57, 57, 58, 58, 60, 65, 65, 70, 70, 70, 70, 74, 75, 77, 77, 78, 84, 84, 88, 91, 102, 103, 106, 109, 111, 112, 112, 125, 129, 130, 132, 138], "ζ = 3/4*": [17, 25, 25, 30, 30, 36, 38, 39, 41, 42, 46, 47, 47, 49, 50, 52, 56, 57, 63, 63, 64, 65, 66, 75, 76, 78, 78, 80, 82, 86, 87, 90, 97, 100, 102, 106, 108, 111, 111, 113, 119, 123, 129, 131, 136], "ζ = 3/2": [15, 15, 20, 21, 31, 31, 31, 33, 39, 40, 41, 41, 57, 58, 59, 61, 62, 64, 65, 66, 66, 67, 68, 69, 76, 76, 78, 81, 83, 83, 86, 89, 93, 101, 103, 108, 109, 112, 113, 114, 119, 123, 126, 128, 128]}, "(ζ, ζ, 0)": {"ζ = 0": [0, 0, 0, 24, 26, 26, 29, 29, 30, 46, 46, 48, 56, 57, 57, 58, 58, 60, 65, 65, 70, 70, 70, 70, 74, 75, 77, 77, 78, 84, 84, 88, 91, 102, 103, 106, 109, 111, 112, 112, 125, 129, 130, 132, 138], "ζ = 1/3*": [19, 23, 25, 29, 30, 33, 35, 40, 40, 40, 44, 47, 50, 50, 53, 56, 59, 61, 62, 62, 65, 65, 66, 75, 76, 77, 79, 82, 84, 85, 86, 88, 90, 101, 104, 105, 109, 114, 114, 116, 117, 124, 125, 128, 131], "ζ = 1/2": [15, 15, 20, 21, 31, 31, 31, 33, 39, 40, 41, 41, 57, 58, 59, 61, 62, 64, 65, 66, 66, 67, 68, 69, 76, 76, 78, 81, 83, 83, 86, 89, 93, 101, 103, 108, 109, 112, 113, 114, 119, 123, 126, 128, 128]}, "(0, 0, ζ)": {"ζ = 0": [0, 0, 0, 24, 26, 26, 29, 29, 30, 46, 46, 48, 56, 57, 57, 58, 58, 60, 65, 65, 70, 70, 70, 70, 74, 74, 77, 77, 78, 84, 84, 90, 99, 102, 102, 109, 109, 109, 112, 112, 112, 126, 132, 132, 143], "ζ = 3/4*": [16, 16, 22, 28, 31, 31, 33, 33, 35, 45, 45, 49, 51, 52, 52, 57, 57, 58, 63, 63, 64, 65, 65, 73, 76, 76, 78, 80, 80, 86, 86, 91, 101, 101, 102, 108, 108, 108, 111, 112, 112, 125, 132, 132, 142], "ζ = 3/2*": [25, 25, 33, 33, 36, 36, 39, 39, 43, 43, 46, 47, 48, 49, 49, 52, 52, 53, 54, 58, 58, 65, 65, 75, 77, 78, 78, 82, 82, 88, 88, 91, 100, 100, 105, 106, 108, 108, 111, 112, 112, 124, 131, 131, 142]}}, "density_of_states": {"bin_width_cm-1": 10, "percent_of_modes": [0, 2, 7, 9, 10, 11, 12, 9, 11, 2, 9, 8, 7, 3, 0]}, "mean_frequency_cm-1": 72, "mean_frequency_by_element_cm-1": {"Rb": 69, "K": 103, "Sr": 104, "I": 58}, "debye_temperature_of_the_mean_frequency_K": 139, "widest_gap_cm-1": 0, "zero_point_energy_meV_per_atom": 13.5, "vibrational_free_energy_meV_per_atom": {"50 K": 11, "100 K": -1, "200 K": -39, "298 K": -90, "600 K": -290, "1000 K": -616}, "vibrational_entropy_J_per_K_mol_atoms": {"50 K": 14.2, "100 K": 28.2, "200 K": 44.6, "298 K": 54.3, "600 K": 71.7, "1000 K": 84.4}, "isochoric_heat_capacity_J_per_K_mol_atoms": {"50 K": 17.4, "100 K": 22.5, "200 K": 24.3, "298 K": 24.6, "600 K": 24.9, "1000 K": 24.9}, "isochoric_specific_heat_at_298_K_J_per_g_K": 0.25, "mean_on_site_force_constant_N_per_m": {"Rb": 27, "K": 26, "Sr": 64, "I": 30}, "rms_displacement_along_one_axis_at_298_K_Å": {"Rb": 0.196, "K": 0.196, "Sr": 0.178, "I": 0.189}, "rms_displacement_along_one_axis_at_0_K_Å": {"Rb": 0.059, "K": 0.07, "Sr": 0.052, "I": 0.053}, "rms_displacement_by_axis_at_298_K_Å": {"Rb": {"c": 0.176, "perpendicular to c": 0.205}, "K": {"c": 0.209, "perpendicular to c": 0.189}, "Sr": {"c": 0.176, "perpendicular to c": 0.178}, "I": {"c": 0.187, "perpendicular to c": 0.19}}}, "ground_state": {"method": "r²SCAN+rVV10", "program": "dft", "energy_above_hull_meV_per_atom": 13, "magnetic_order": "none"}, "notes_on_the_results": {"notes": ["The zone's boundary is listed only where a wave doubles the cell. The softest mode there has 64% of its kinetic energy on I, 26% on Rb and 10% on K, and moves the atoms mostly perpendicular to c.", "The spectrum has no gap wider than 6 cm⁻¹."]}, "run_times": {"this_property": ["r²SCAN+rVV10 single point, 17 runs (15 atoms, 16 k-points): 24 to 60 s each on 4 vCPUs (Intel Xeon), summing to 14 min.", "r²SCAN+rVV10 single point, 13 runs (30 atoms, 8 k-points): 21 to 39 s each on 16 vCPUs, summing to 6.5 min.", "r²SCAN DFPT permittivity and Born charges with their ground state (15 atoms, 16 k-points, further k-points of its own for the field's response): 40 s on 16 vCPUs (Intel Xeon).", "phonopy, phonon spectrum and thermal properties from given force constants (15 atoms): 3 s on 4 vCPUs (AMD EPYC).", "phonopy, phonon density of states from given force constants (15 atoms): 3 s on 4 vCPUs (AMD EPYC).", "phonopy, phonon dispersion from given force constants (15 atoms): 2 s on 4 vCPUs (AMD EPYC).", "Together these used 2.8 vCPU-hours."]}}